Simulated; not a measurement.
{"formula": "K2Mg(H2P2O7)2·2H2O", "space_group": "P-1", "property": "Seebeck coefficient against doping and temperature", "of": {"carriers": "holes"}, "method": {"name": "Boltzmann equation at a constant relaxation time, on r²SCAN's bands with spin–orbit coupling", "program": "The DFT code and BoltzTraP2 26.3.1", "known_error": "In our only tests with gaps over 1 eV in r²SCAN, on three oxides and TiCoSb, whose gaps reach 2.2 eV, it fell short of all 14 measured coefficients, typically by a third."}, "notes": ["BoltzTraP2 interpolated the bands from 175 k-points that symmetry leaves distinct, and misses further points near the edges by about 1 meV.", "Each mass is that of one parabolic band with as many holes and the same conductivity or Seebeck coefficient.", "The values without an axis are for grains of all orientations side by side. In so low a symmetry the axes are the conductivity's principal ones, which are found anew at each doping and temperature.", "While one sign of carrier conducts, the coefficient depends on how the relaxation time changes with energy, and not on its length. The second set of values has scattering in proportion to the density of states, which in doped crystals missed measurements by more, nearly always falling short, and sometimes had the wrong sign.", "Doping only moves the Fermi level in the static crystal's bands, which is crude at 10²¹ per cm³. Phonon drag and polarons are left out, and whether the crystal can be so doped or so heated isn't calculated.", "The remaining notes are on the crystal's structure and ground state.", "The gap in r²SCAN is typically 20 to 30% too narrow, by our tests."], "caution": "Some of these results are doubtful; see the notes after them.", "structure": {"cell": {"a": 6.829, "b": 7.374, "c": 7.58, "alpha": 80.6, "beta": 72.13, "gamma": 82.76}, "sites": [["K", "2i", 0.3832, 0.7593, 0.2063], ["Mg", "1a", 0, 0, 0], ["H", "2i", 0.118, 0.3119, 0.782], ["H", "2i", 0.1298, 0.1748, 0.6406], ["H", "2i", 0.2552, 0.4499, 0.0288], ["H", "2i", 0.4463, 0.2259, 0.4248], ["P", "2i", 0.1772, 0.2237, 0.2532], ["P", "2i", 0.2514, 0.6845, 0.7413], ["O", "2i", 0.056, 0.2047, 0.7668], ["O", "2i", 0.0642, 0.7269, 0.6483], ["O", "2i", 0.2005, 0.1032, 0.1053], ["O", "2i", 0.2372, 0.8215, 0.8712], ["O", "2i", 0.2477, 0.4852, 0.83], ["O", "2i", 0.2644, 0.1432, 0.4108], ["O", "2i", 0.2707, 0.4125, 0.1609], ["O", "2i", 0.4365, 0.7101, 0.5601]], "relaxed_in": "r²SCAN", "starting_structure": "a measured one from the Crystallography Open Database"}, "values": {"net_doping_per_cm3": [1e+18, 1e+19, 1e+20, 1e+21], "seebeck_coefficient_microvolt_per_K": {"300 K": [779, 580, 382, 179], "600 K": [809, 611, 412, 210], "900 K": [830, 632, 433, 232]}, "seebeck_coefficient_with_scattering_by_density_of_states_microvolt_per_K": {"300 K": [782, 583, 385, 188], "600 K": [823, 624, 426, 225], "900 K": [848, 650, 451, 252]}, "seebeck_coefficient_by_axis_microvolt_per_K": {"best conducting": {"300 K": [768, 569, 370, 167], "600 K": [808, 610, 412, 212], "900 K": [836, 638, 439, 240]}, "second": {"300 K": [782, 584, 385, 182], "600 K": [803, 604, 405, 202], "900 K": [823, 625, 426, 226]}, "third": {"300 K": [796, 598, 400, 200], "600 K": [819, 621, 422, 218], "900 K": [829, 630, 432, 228]}}, "conductivity_over_relaxation_time_1e18_per_ohm_m_s": {"300 K": [0.001, 0.01, 0.1, 0.91], "600 K": [0.00062, 0.0062, 0.061, 0.57], "900 K": [0.00045, 0.0045, 0.045, 0.42]}, "conductivity_over_relaxation_time_by_axis_1e18_per_ohm_m_s": {"best conducting": {"300 K": [0.0014, 0.014, 0.14, 1.2], "600 K": [0.00078, 0.0078, 0.078, 0.71], "900 K": [0.00058, 0.0058, 0.058, 0.55]}, "second": {"300 K": [0.001, 0.01, 0.1, 0.91], "600 K": [0.0006, 0.006, 0.06, 0.55], "900 K": [0.00043, 0.0043, 0.042, 0.39]}, "third": {"300 K": [0.00068, 0.0068, 0.067, 0.62], "600 K": [0.00046, 0.0046, 0.046, 0.43], "900 K": [0.00035, 0.0035, 0.034, 0.33]}}, "fermi_level_below_the_valence_band_top_eV": {"300 K": [-0.2, -0.14, -0.08, -0.01], "600 K": [-0.43, -0.31, -0.19, -0.07], "900 K": [-0.67, -0.49, -0.31, -0.13]}, "conductivity_mass_in_electron_masses": {"300 K": [27, 27, 28, 31], "600 K": [46, 46, 46, 50], "900 K": [62, 62, 63, 67]}, "seebeck_mass_in_electron_masses": {"300 K": [9.1, 9.1, 9.0, 8.0], "600 K": [5.8, 5.8, 5.7, 5.2], "900 K": [4.5, 4.5, 4.5, 4.2]}, "highest_power_factor_over_relaxation_time_1e10_W_per_m_K2_s": {"300 K": 3.0, "600 K": 2.5, "900 K": 2.3}, "doping_at_that_power_factor_per_cm3": {"300 K": 8e+20, "600 K": 1e+21, "900 K": 1e+21}, "seebeck_coefficient_at_that_power_factor_microvolt_per_K": {"300 K": 197, "600 K": 210, "900 K": 232}, "gap_of_these_bands_eV": 6.21}, "ground_state": {"method": "r²SCAN", "program": "dft", "energy_above_hull_meV_per_atom": 0, "magnetic_order": "none"}, "notes_on_the_results": {"notes": ["The holes are so heavy that they may hop rather than move in bands, which the calculation assumes.", "The bands have a gap of 6.21 eV, against a gap of 6.21 eV without spin–orbit coupling.", "Within 0.3 eV of their top, the valence bands have maxima at Γ (one valley), at the zone-boundary point k = (0.5, 0, 0) (one valley, 0.05 eV lower) and at the zone-boundary point k = (0.5, 0, 0.5) (one valley, 0.21 eV lower). Here k is in the reciprocal axes of the conventional cell. Valleys with a barrier of under 15 meV between them count as one.", "The highest power factor is sought among the dopings of 10¹⁷ to 10²¹ per cm³ that give the coefficient the carriers' own sign, and leave the Fermi level within 0.5 eV of the gap. At 600 and 900 K it is still rising at one of those limits."]}, "run_times": {"this_property": ["r²SCAN+SOC single point with band energies, 3 runs (31 atoms, 36 k-points): from 36 s (bands at 61 k-points) to 60 s (bands at 107 k-points) on 16 vCPUs (AMD EPYC), summing to 2.2 min.", "BoltzTraP2, band interpolation and Boltzmann transport (31 atoms, 15 bands, 175 irreducible k-points): 6 s on 4 vCPUs (Intel Xeon).", "BoltzTraP2, band interpolation and search for valleys (31 atoms, 15 bands, 175 irreducible k-points): 3 s on 4 vCPUs (Intel Xeon).", "Together these used 37 vCPU-minutes."]}}